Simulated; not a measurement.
{"formula": "ScZrTi2As2", "space_group": "I4mm", "property": "relaxed structure and formation energy", "method": {"name": "r²SCAN", "program": "dft", "known_error": "On compounds other than oxides and halides in our tests, it missed measured formation enthalpies by 0.06 eV per atom and volumes by 1.6% on average. Its competing phases and elements may have used one too. Put on one zero, their energies agreed within 0.13 meV per atom in nine of ten, but about one magnetic run in fifty ended in another state."}, "notes": ["A learned potential took the relaxation's first steps, and DFT finished it. No distortion of lower symmetry was looked for, except any that an order of spins or orbitals brings, so the crystal may be unstable against one.", "The hull is built from a list of measured and predicted phases of these elements, in the same method. Most of those were relaxed by a learned potential and then loosely by DFT, which in a few left the potential's cell as it was.", "In our tests the cohesive energies of 22 transition metals missed by 0.4 eV per atom on average, and a compound carries its elements' errors in proportion.", "The states at the Fermi level are averaged over about 0.1 eV.", "A label such as As1 counts that element's sites, in the structure's order.", "Our list of phases has no other structure of this formula, so none was compared."], "caution": "Some of these results are doubtful; see the notes after them.", "values": {"formation_energy_eV_per_atom": -1.111, "energy_above_hull_meV_per_atom": 0, "cohesive_energy_eV_per_atom": 5.25, "band_gap_eV": 0.0, "states_at_fermi_level_per_eV_per_atom": 0.38, "unenhanced_sommerfeld_coefficient_mJ_per_K2_per_mol_of_atoms": 0.9, "density_g_per_cm3": 5.94, "volume_Å3_per_atom": 17.78, "magnetic_order": "antiferromagnetic", "kind_of_order_is_decided_in_this_method": true, "net_moment_μB_per_formula_unit": 0.0, "dimensions_of_bonding": 3, "is_polar": true, "nearest_neighbours_Å": {"Ti–Ti": 2.69, "Ti–As": 2.71, "Zr–As": 2.77, "Sc–As": 2.78}, "neighbours": {"Sc": "5 As (4 at 2.78 and 1 at 2.81 Å), 4 Ti at 3.26 Å and 4 Zr at 3.42 Å", "Zr": "5 As (4 at 2.77 and 1 at 2.82 Å), 4 Ti at 3.24 Å, 4 Sc at 3.42 Å and 4 Zr at 3.80 Å", "Ti": "4 Ti at 2.69 Å, 4 As (2 at 2.71 and 2 at 2.72 Å), 2 Zr at 3.24 Å and 2 Sc at 3.26 Å", "As1": "4 Ti at 2.72 Å, 4 Sc at 2.78 Å and 1 Zr at 2.82 Å", "As2": "4 Ti at 2.71 Å, 4 Zr at 2.77 Å and 1 Sc at 2.81 Å"}, "shortest_distances_of_other_pairs_Å": {"Sc–Sc": 3.8}, "lowest_mixture_of_other_formulas": [{"formula": "ScTiAs", "space_group": "P4/nmm", "share_of_atoms": 0.5, "formation_energy_eV_per_atom": -1.121, "structure_is_from": "Alexandria"}, {"formula": "ZrTiAs", "space_group": "I4/mmm", "share_of_atoms": 0.5, "formation_energy_eV_per_atom": -1.1, "structure_is_from": "the Materials Project"}], "energy_above_that_mixture_meV_per_atom": -1}, "structure": {"cell": {"a": 3.799, "c": 14.786}, "sites": [["Sc", "2a", 0, 0, 0], ["Zr", "2a", 0, 0, 0.3566], ["Ti", "4b", 0, 0.5, 0.1793], ["As", "2a", 0, 0, 0.5476], ["As", "2a", 0, 0, 0.8103]], "relaxed_in": "r²SCAN", "before_relaxation": {"source": "a calculated one, made by putting other elements into a structure from the Materials Project or the Crystallography Open Database and relaxing it with the learned potential PET-OMat", "space_group": "I4mm", "cell": {"a": 3.802, "c": 14.848}, "sites": [["Sc", "2a", 0, 0, 0], ["Zr", "2a", 0, 0, 0.3573], ["Ti", "4b", 0, 0.5, 0.1788], ["As", "2a", 0, 0, 0.5483], ["As", "2a", 0, 0, 0.8096]]}}, "notes_on_the_results": {"notes": ["Through its 5 As, Sc shares edges with 4 Sc, 4 Zr and 4 Ti, and corners with 4 Sc (Sc–As–Sc 151°) and 12 Ti. Through its 5 As, Zr shares edges with 4 Sc, 4 Zr and 4 Ti, and corners with 4 Zr (Zr–As–Zr 151°) and 12 Ti. Through its 4 As, Ti shares edges with 2 Sc, 2 Zr and 6 Ti, and corners with 6 Sc and 6 Zr.", "The formation energy is relative to hcp Sc (ferromagnetic in r²SCAN, unlike the real metal; the moments lower that metal by about 40 meV per Sc atom), ω-Zr (lower in r²SCAN than its usual form), ω-Ti (lower in r²SCAN than its usual form) and black As (not its usual form).", "Only some starts reach its moments, and DFT often gives such a metal moments that the real one lacks, so this one's may not be real.", "In its magnetic order, a distortion shifts atoms by up to 0.03 Å, which is averaged out in the structure that is given."]}, "run_times": {"relaxation_and_ground_state": ["The learned potential PET-MAD, first guess at the structure, which DFT may not use (6 atoms): 8 s on 4 vCPUs (Intel Xeon).", "r²SCAN single point, 13 runs: from 5 s (6 atoms, 400 k-points, light settings) to 97 s (12 atoms, 400 k-points, spin-polarised) on 4 vCPUs, summing to 5.2 min.", "r²SCAN single point, 5 runs (spin-polarised): from 9 s (6 atoms, 400 k-points, light settings) to 2.3 min (24 atoms, 200 k-points) on 16 vCPUs (AMD EPYC), summing to 3.4 min.", "r²SCAN single point (24 atoms, 144 k-points, spin-polarised, light settings): 5 s on one H100 GPU.", "r²SCAN relaxation, 7 runs: from 20 s (6 atoms, 400 k-points, spin-polarised, 2 steps) to 56 s (6 atoms, 400 k-points, spin-polarised, 5 steps) on 4 vCPUs, summing to 4.7 min.", "r²SCAN relaxation, 3 runs (spin-polarised): from 13 s (6 atoms, 400 k-points, 5 steps) to 83 s (24 atoms, 100 k-points, 6 steps) on 16 vCPUs (AMD EPYC), summing to 1.9 min.", "r²SCAN single point with band energies (24 atoms, 200 k-points, bands at 168 k-points, spin-polarised): 5.1 min on 16 vCPUs (AMD EPYC).", "Together these used 3.4 vCPU-hours and 5 s of an H100."]}}